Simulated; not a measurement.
{"material": "amorphous SiO₂/largely crystalline HfO₂ with an oxide layer of 75% Al and 25% Ba", "family": "dipole layers between amorphous silica and largely crystalline hafnia", "design": {"dopant": "Ba", "codopant": "Al", "share": 75}, "added_cations_1e14_per_cm2": {"Al": 5.44, "Ba": 1.81}, "method": "Learned potentials made this structure. NEP89 quenched the two films, and PET-MAD relaxed them, and then, with every mass set to 25 u, melted the middle of the stack at 5000 K, held it at 3200 K for 4.5 ps, cooled it to 1400 K in 9 ps and then to 100 K, and relaxed it. r²SCAN at 500 eV (PAW, Γ point, dipole correction) then relaxed it for up to 12 steps, towards 0.12 eV/Å. Atoms tagged 0 stayed where the potentials put them, and those tagged 2 moved as one body. The undoped stacks' and crystalline oxides' values were calculated beforehand in the DFT code, with the same PAW files. A threshold shift is the vacuum step of a blank, which is the same stack with a layer of HfO₂, less this stack's.", "check_against_measurements": "This method missed its check: for six elements, differences between mean shifts were 0.32 V off, where 0.25 was allowed and predicting no change gives 0.44. That supports a large change's direction, and not its size. The other quantities are unchecked. Measured with Al alone, in other stacks: +40 mV for each 10¹⁴/cm² (Suarez-Segovia et al., IEEE Electron Device Letters), and +0.12 V for 0.56 nm of its oxide (Zheng et al., IEEE Transactions on Electron Devices, 2022). No measured shift was compared for Ba.", "limits": "There is no silicon channel, gate metal or fixed charge, and the layer was put at the interface by hand. The potentials have no explicit long-range electrostatics. PET-MAD's energies favour large dipoles more than r²SCAN's do, so it probably exaggerates differences between layers. The slab's free faces can set its gap. The melt's height is fixed by an assumed volume for each oxide, which the added thickness mostly repeats.", "note": "This is one small glass. Its step scatters from glass to glass by 0.6 to 1.2 V, depending on the layer, so only the mean of many is a prediction. A state's shares are as the DFT code divides it among the atoms, and another division would give other shares.", "zero_of_the_shifts": "The blank only adds HfO₂ to HfO₂, which should shift nothing, yet its vacuum step lies 0.26 ± 0.05 V from that of the stack with no layer, for an unknown cause. So the zero of these shifts is unsure by about that much, and those from the blank were mostly more negative than the measured ones.", "threshold_shift_of_all_cells_V": {"mean": -0.43, "standard_error": 0.08, "cells": 127, "mean_from_the_stack_with_no_layer": -0.165}, "r2SCAN": {"vacuum_step_hafnia_less_silica_eV": -1.651, "slab_gap_eV": 3.711, "highest_filled_state_shares": {"O": 0.95, "Si": 0.04, "Hf": 0.0, "Al": 0.0, "Ba": 0.01}, "lowest_empty_state_shares": {"O": 0.4, "Si": 0.0, "Hf": 0.6, "Al": 0.0, "Ba": 0.0}, "threshold_shift_V": -0.245, "largest_force_left_eV_per_angstrom": 0.109, "dopants": {"Al": {"effective_coordination_number": 4.19, "oxygen_bond_angstrom": 1.79, "share_of_its_oxygens_on_Si": 0.5, "share_of_its_oxygens_on_Hf": 0.59}, "Ba": {"effective_coordination_number": 6.15, "oxygen_bond_angstrom": 2.755, "share_of_its_oxygens_on_Si": 0.71, "share_of_its_oxygens_on_Hf": 0.36}}, "Si_O_Si_bridges": 40, "oxygens_on_one_Si": 16, "O_O_bonds": 0}, "structure_from_the_learned_potentials": {"cell_angstrom": [10.5, 10.5, 29.0], "elements": "O O O O Si Si O Si Si Si Si O O Si O O O O Si O O O Si O O O Si Si O Si Si Si Si O O O O Si O O O Si O Si O O O O Si O O O O O O Si Si O Si O O O O O Si O O O O Si O O Hf O O O O O O O O O O O O O O Hf O Hf O Hf O O Hf O O O O O Hf Hf O Hf O O O O O Hf O Hf Hf Hf O Hf O Hf O Hf O O O O O O Hf Hf Hf O Hf O O O Hf Hf Hf O O O O Hf Hf O O O Al Al O O Ba Al O O Al Ba O O Al O O Al O", "tags": "1110011010111111010010010010010001010111011110111000001101001110101001011121111211222112221122121211212122222221122212121212111222121121211211121111111111111111111", "positions_angstrom": [[1.925, 2.023, 9.016], [6.899, 6.617, 16.256], [8.023, 3.905, 15.172], [1.158, 9.436, 7.382], [10.282, 9.322, 8.188], [7.046, 7.904, 15.28], [6.235, 2.446, 14.043], [3.871, 9.848, 6.696], [7.836, 2.617, 14.18], [7.702, 5.45, 6.648], [3.059, 0.761, 9.185], [3.578, 7.804, 10.118], [1.883, 3.555, 11.062], [1.408, 3.467, 15.152], [7.928, 9.628, 10.638], [10.403, 3.362, 15.719], [6.388, 6.367, 6.449], [3.662, 8.808, 12.532], [8.786, 3.986, 9.041], [4.925, 8.612, 6.526], [10.404, 4.091, 9.371], [4.45, 1.598, 9.018], [5.206, 7.167, 7.209], [8.008, 3.612, 10.382], [5.641, 7.363, 8.774], [8.546, 9.056, 5.608], [2.017, 6.241, 14.232], [4.771, 2.083, 7.505], [7.656, 3.997, 5.914], [1.476, 3.654, 9.508], [1.164, 9.407, 5.77], [3.706, 4.853, 8.105], [9.131, 0.048, 6.011], [4.623, 5.153, 9.448], [3.899, 6.18, 7.169], [9.626, 5.925, 16.082], [9.299, 10.493, 7.641], [9.235, 4.396, 16.178], [6.841, 1.425, 11.274], [6.064, 7.709, 14.049], [9.624, 7.906, 7.728], [9.433, 10.182, 10.871], [1.601, 5.516, 12.822], [8.206, 2.294, 11.288], [5.387, 9.743, 10.902], [0.422, 7.996, 5.362], [2.89, 10.461, 10.613], [7.078, 10.115, 13.135], [4.83, 6.688, 10.038], [3.931, 3.467, 7.273], [6.352, 2.299, 7.372], [4.395, 0.877, 6.462], [0.125, 0.099, 5.305], [2.744, 9.601, 5.512], [9.408, 1.325, 10.741], [3.878, 9.151, 10.969], [9.46, 7.758, 6.092], [8.634, 8.322, 14.789], [7.792, 2.586, 6.719], [8.871, 6.288, 5.872], [5.325, 6.686, 11.564], [8.594, 2.824, 12.772], [10.429, 8.917, 16.861], [8.246, 1.367, 5.729], [6.747, 10.312, 11.527], [8.867, 2.793, 7.93], [9.838, 9.837, 12.384], [2.251, 5.004, 8.803], [7.91, 5.144, 8.254], [2.317, 4.048, 12.55], [3.472, 9.816, 8.284], [10.451, 9.526, 9.783], [6.108, 0.632, 15.019], [6.077, 4.305, 17.945], [1.423, 9.456, 23.692], [6.741, 9.35, 16.095], [3.088, 6.034, 20.013], [8.582, 7.631, 18.127], [8.353, 5.812, 19.93], [6.666, 5.958, 23.695], [3.261, 9.466, 19.932], [2.28, 2.451, 16.101], [1.738, 7.706, 21.876], [9.481, 9.461, 23.643], [9.477, 5.965, 23.65], [0.719, 4.298, 18.162], [3.088, 2.504, 20.038], [5.518, 0.708, 23.264], [4.268, 4.216, 21.682], [8.11, 5.962, 22.173], [8.472, 9.47, 20.008], [4.413, 7.647, 19.549], [4.268, 0.709, 21.677], [6.993, 4.21, 21.879], [7.071, 6.14, 18.303], [6.992, 0.71, 21.879], [1.068, 7.189, 18.25], [4.224, 5.968, 23.64], [8.636, 4.021, 17.703], [3.476, 7.877, 17.855], [5.522, 4.21, 23.267], [4.397, 0.781, 19.625], [6.992, 7.71, 21.882], [4.576, 4.24, 19.524], [1.741, 0.708, 21.875], [9.52, 0.71, 21.689], [9.48, 2.46, 23.644], [6.666, 9.46, 23.695], [1.738, 4.212, 21.87], [2.856, 9.458, 22.159], [4.225, 9.461, 23.632], [9.806, 0.686, 19.53], [1.889, 9.005, 18.04], [0.275, 0.708, 23.27], [9.519, 4.212, 21.69], [5.517, 7.709, 23.268], [0.413, 2.418, 19.847], [0.276, 4.209, 23.271], [2.09, 10.049, 16.21], [0.273, 7.707, 23.274], [3.364, 1.045, 17.933], [1.422, 5.955, 23.693], [8.424, 0.755, 18.008], [1.422, 2.462, 23.686], [5.971, 10.369, 19.058], [5.62, 2.459, 19.607], [7.095, 2.476, 18.219], [2.858, 5.96, 22.162], [8.108, 9.46, 22.171], [4.225, 2.461, 23.631], [9.751, 4.171, 19.61], [6.666, 2.46, 23.691], [6.118, 7.912, 18.535], [4.156, 0.631, 14.827], [8.11, 2.46, 22.17], [9.947, 7.612, 19.6], [2.857, 2.461, 22.157], [3.131, 4.342, 18.157], [8.356, 2.506, 19.968], [9.52, 7.707, 21.689], [0.492, 9.428, 19.567], [1.847, 2.605, 18.379], [7.448, 9.418, 18.172], [4.267, 7.708, 21.679], [0.393, 5.817, 20.092], [3.816, 3.987, 12.988], [10.091, 7.581, 15.703], [0.342, 0.017, 16.311], [1.008, 7.397, 14.682], [2.017, 4.964, 15.329], [1.863, 0.131, 13.193], [4.678, 7.42, 13.05], [0.572, 0.975, 17.8], [3.574, 6.662, 14.18], [1.764, 5.641, 18.822], [5.02, 4.548, 15.138], [5.606, 5.939, 19.789], [8.2, 1.14, 14.792], [8.9, 10.073, 13.912], [1.475, 2.986, 13.599], [10.394, 0.118, 14.698], [3.184, 0.902, 16.204], [6.101, 1.632, 16.72]]}, "structure_after_r2SCAN": {"cell_angstrom": [10.5, 10.5, 29.0], "elements": "O O O O Si Si O Si Si Si Si O O Si O O O O Si O O O Si O O O Si Si O Si Si Si Si O O O O Si O O O Si O Si O O O O Si O O O O O O Si Si O Si O O O O O Si O O O O Si O O Hf O O O O O O O O O O O O O O Hf O Hf O Hf O O Hf O O O O O Hf Hf O Hf O O O O O Hf O Hf Hf Hf O Hf O Hf O Hf O O O O O O Hf Hf Hf O Hf O O O Hf Hf Hf O O O O Hf Hf O O O Al Al O O Ba Al O O Al Ba O O Al O O Al O", "tags": "1110011010111111010010010010010001010111011110111000001101001110101001011121111211222112221122121211212122222221122212121212111222121121211211121111111111111111111", "positions_angstrom": [[1.919, 2.013, 8.967], [6.759, 6.492, 16.241], [7.872, 3.767, 15.16], [1.158, 9.436, 7.382], [10.282, 9.322, 8.188], [6.925, 7.784, 15.272], [6.12, 2.296, 14.001], [3.871, 9.848, 6.696], [7.718, 2.482, 14.156], [7.702, 5.45, 6.648], [3.054, 0.762, 9.172], [3.535, 7.772, 10.075], [1.848, 3.479, 11.031], [1.277, 3.344, 15.121], [7.878, 9.581, 10.583], [10.268, 3.246, 15.68], [6.388, 6.367, 6.449], [3.577, 8.762, 12.493], [8.786, 3.986, 9.041], [4.925, 8.612, 6.526], [10.401, 4.096, 9.352], [4.45, 1.598, 9.018], [5.206, 7.167, 7.209], [8.01, 3.574, 10.376], [5.641, 7.363, 8.774], [8.546, 9.056, 5.608], [1.906, 6.121, 14.206], [4.771, 2.083, 7.505], [7.656, 3.997, 5.914], [1.468, 3.638, 9.476], [1.164, 9.407, 5.77], [3.706, 4.853, 8.105], [9.131, 0.048, 6.011], [4.633, 5.143, 9.432], [3.899, 6.18, 7.169], [9.474, 5.786, 16.061], [9.299, 10.493, 7.641], [9.088, 4.258, 16.157], [6.796, 1.367, 11.237], [5.932, 7.638, 14.048], [9.624, 7.906, 7.728], [9.378, 10.127, 10.852], [1.507, 5.406, 12.792], [8.159, 2.24, 11.268], [5.328, 9.7, 10.871], [0.422, 7.996, 5.362], [2.856, 10.45, 10.59], [7.005, 10.016, 13.089], [4.808, 6.679, 10.019], [3.931, 3.467, 7.273], [6.352, 2.299, 7.372], [4.395, 0.877, 6.462], [0.125, 0.099, 5.305], [2.744, 9.601, 5.512], [9.367, 1.272, 10.734], [3.819, 9.118, 10.935], [9.46, 7.758, 6.092], [8.509, 8.192, 14.775], [7.792, 2.586, 6.719], [8.871, 6.288, 5.872], [5.261, 6.664, 11.557], [8.507, 2.738, 12.774], [10.323, 8.74, 16.836], [8.246, 1.367, 5.729], [6.698, 10.253, 11.482], [8.867, 2.793, 7.93], [9.75, 9.76, 12.366], [2.251, 5.004, 8.803], [7.91, 5.144, 8.254], [2.228, 3.943, 12.533], [3.472, 9.816, 8.284], [10.433, 9.502, 9.786], [5.982, 0.49, 14.974], [5.917, 4.146, 17.931], [1.268, 9.283, 23.68], [6.623, 9.219, 16.096], [2.932, 5.865, 20.003], [8.44, 7.473, 18.119], [8.2, 5.645, 19.916], [6.511, 5.785, 23.683], [3.102, 9.297, 19.896], [2.115, 2.293, 16.059], [1.583, 7.533, 21.863], [9.326, 9.288, 23.63], [9.322, 5.792, 23.638], [0.553, 4.121, 18.15], [2.926, 2.333, 20.032], [5.363, 0.535, 23.251], [4.113, 4.043, 21.67], [7.955, 5.789, 22.161], [8.316, 9.303, 20.001], [4.26, 7.473, 19.536], [4.113, 0.536, 21.665], [6.838, 4.037, 21.867], [6.923, 5.982, 18.293], [6.837, 0.537, 21.867], [0.913, 7.003, 18.253], [4.069, 5.795, 23.628], [8.483, 3.874, 17.676], [3.337, 7.676, 17.836], [5.367, 4.037, 23.255], [4.238, 0.62, 19.609], [6.837, 7.537, 21.869], [4.421, 4.074, 19.503], [1.586, 0.535, 21.863], [9.365, 0.537, 21.677], [9.325, 2.287, 23.632], [6.512, 9.287, 23.683], [1.583, 4.039, 21.857], [2.701, 9.285, 22.147], [4.07, 9.288, 23.62], [9.66, 0.507, 19.518], [1.749, 8.808, 18.03], [0.12, 0.535, 23.258], [9.364, 4.039, 21.678], [5.362, 7.536, 23.255], [0.257, 2.244, 19.839], [0.121, 4.036, 23.258], [1.994, 9.895, 16.235], [0.118, 7.534, 23.261], [3.258, 0.962, 17.905], [1.267, 5.782, 23.681], [8.277, 0.588, 18.012], [1.268, 2.289, 23.674], [5.811, 10.22, 19.035], [5.463, 2.294, 19.587], [6.937, 2.315, 18.21], [2.703, 5.787, 22.15], [7.953, 9.287, 22.159], [4.07, 2.288, 23.619], [9.595, 3.997, 19.599], [6.511, 2.286, 23.679], [5.976, 7.751, 18.548], [4.032, 0.497, 14.81], [7.955, 2.286, 22.157], [9.801, 7.428, 19.591], [2.702, 2.288, 22.145], [2.961, 4.182, 18.154], [8.197, 2.347, 19.956], [9.365, 7.534, 21.677], [0.34, 9.246, 19.553], [1.688, 2.432, 18.368], [7.292, 9.258, 18.168], [4.112, 7.535, 21.667], [0.248, 5.63, 20.094], [3.716, 3.856, 12.999], [9.956, 7.429, 15.671], [0.238, -0.161, 16.298], [0.87, 7.252, 14.654], [1.902, 4.836, 15.297], [1.764, 0.083, 13.147], [4.56, 7.36, 13.032], [0.432, 0.796, 17.791], [3.453, 6.574, 14.145], [1.611, 5.456, 18.81], [4.918, 4.443, 15.121], [5.453, 5.768, 19.773], [8.096, 1.012, 14.773], [8.806, 9.955, 13.89], [1.35, 2.888, 13.558], [10.301, -0.021, 14.688], [3.064, 0.768, 16.19], [5.996, 1.475, 16.683]]}, "run_times": ["melt and quench of 2 cells with the learned potential PET-MAD, 64 runs (163 atoms): 2,420 to 5,878 s each on 4 vCPUs (AMD EPYC, Intel Xeon).", "r²SCAN relaxation, 127 runs (163 atoms): 106 to 1,000 s each on 16 vCPUs (AMD EPYC, Intel Xeon).", "HSE06 single point, 4 runs (163 atoms): 404 to 1,352 s each on 16 vCPUs (AMD EPYC, Intel Xeon)."]}